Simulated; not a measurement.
{"formula": "La2Mg6Ge3", "space_group": "P-62m", "property": "plasma frequency and Fermi velocity", "method": {"name": "r²SCAN", "program": "The DFT code and BoltzTraP2 26.3.1", "known_error": "In our tests on 28 metals, its plasma frequencies missed the measured ones by 13% in the median and were mostly too high, most of all in the magnets Fe and FeSn, at 1.7 and 2.6 times the measured."}, "notes": ["BoltzTraP2 interpolated the bands from 176 irreducible k-points. The sums over the Fermi surface are at 300 K, without spin–orbit coupling. The plasma frequency is Drude's, unscreened. All electrons are taken to have one mean free path λ, which isn't calculated. Correlations that make electrons heavier are left out."], "caution": "Some of these results are doubtful; see the notes after them.", "values": {"plasma_frequency_eV": 1.44, "rms_fermi_velocity_1e5_m_per_s": 3.58, "resistivity_times_mean_free_path_1e-16_ohm_m2": 91.3, "lowest_plasma_frequency_eV": 1.34, "highest_plasma_frequency_eV": 1.62, "resistivity_times_mean_free_path_along_best_axis_1e-16_ohm_m2": 75.0, "resistivity_times_mean_free_path_along_worst_axis_1e-16_ohm_m2": 102}, "structure": {"cell": {"a": 8.259, "c": 4.369}, "sites": [["La", "2c", "1/3", "2/3", 0], ["Mg", "3f", 0.2049, 0, 0], ["Mg", "3g", 0.7083, 0, 0.5], ["Ge", "3g", 0.388, 0, 0.5]], "relaxed_in": "r²SCAN", "starting_structure": "a calculated one from the Alexandria database"}, "ground_state": {"method": "r²SCAN", "program": "dft", "energy_above_hull_meV_per_atom": 23, "magnetic_order": "none"}, "notes_on_the_results": {"notes": ["The plasma frequency is 1.34 eV in the ab plane and 1.62 along c, with a root mean square of 1.44. On their own k-mesh, these sums have 0.14 states per eV and atom at the Fermi level.", "The resistivity times λ is 102 × 10⁻¹⁶ Ω m² in the ab plane and 75.0 along c, with a harmonic mean of 91.3.", "In this method it has few carriers, whose number rests on a slight overlap of the bands, so these figures are only rough."]}, "run_times": {"this_property": ["r²SCAN single point with band energies (11 atoms, 225 k-points, bands at 42 k-points): 28 s on 4 vCPUs (AMD EPYC).", "r²SCAN single point with band energies, 4 runs (11 atoms, 225 k-points): from 12 s (bands at 80 k-points) to 32 s (bands at 320 k-points) on 16 vCPUs (AMD EPYC), summing to 84 s.", "BoltzTraP2, band interpolation and Boltzmann transport, 3 runs (11 atoms, 3 bands): from 3 s (42 irreducible k-points) to 3 s (176 irreducible k-points) on 4 vCPUs (AMD EPYC), summing to 9 s.", "Together these used 25 vCPU-minutes."]}}